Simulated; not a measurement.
{"formula": "Fr2NaScF6", "space_group": "Fm-3m", "property": "relaxed structure and formation energy", "method": {"name": "r²SCAN", "program": "dft", "known_error": "On oxides and halides in our tests, it missed measured formation enthalpies by 0.07 eV per atom and volumes by 1% on average."}, "notes": ["A learned potential took the relaxation's first steps, and DFT finished it. No distortion of lower symmetry was looked for, except any that an order of spins or orbitals brings, so the crystal may be unstable against one.", "The values with spin–orbit coupling rest on a further run, with no atom moved. All the others leave it out.", "The hull is built from a list of measured and predicted phases of these elements, in the same method. Most of those were relaxed by a learned potential and then loosely by DFT, which in a few left the potential's cell as it was.", "Our list of phases has no other structure of this formula, so none was compared.", "Nearly all the compounds of Fr from which the hull is built are copies of like elements' compounds, so a missing competing phase is likelier than usual.", "Francium has no stable isotope, so this crystal is radioactive.", "The gap of a halide in r²SCAN is typically 25 to 35% too narrow, by our tests.", "With spin–orbit coupling a gap in r²SCAN is usually too narrow, so it needn't be nearer the real one than the gap without."], "values": {"formation_energy_eV_per_atom": -3.534, "energy_above_hull_meV_per_atom": 0, "band_gap_eV": 7.48, "gap_is_direct": false, "least_direct_gap_eV": 7.51, "density_g_per_cm3": 5.8, "volume_Å3_per_atom": 17.99, "magnetic_order": "none", "formation_energy_with_spin_orbit_eV_per_atom": -3.534, "band_gap_with_spin_orbit_eV": 7.05, "least_direct_gap_with_spin_orbit_eV": 7.05, "dimensions_of_bonding": 3, "is_polar": false, "nearest_neighbours_Å": {"Sc–F": 2.04, "Na–F": 2.44, "Fr–F": 3.17}, "neighbours": {"Fr": "12 F at 3.17 Å [FrF₁₂ cuboctahedron]", "Na": "6 F at 2.44 Å [NaF₆ octahedron]", "Sc": "6 F at 2.04 Å [ScF₆ octahedron]", "F": "1 Sc at 2.04 Å, 1 Na at 2.44 Å and 4 Fr at 3.17 Å"}, "shortest_distances_of_other_pairs_Å": {"Fr–Na": 3.88, "Fr–Sc": 3.88}, "lowest_mixture_of_other_formulas": [{"formula": "Fr2ScF5", "space_group": "P4/mmm", "share_of_atoms": 0.8, "formation_energy_eV_per_atom": -3.639, "structure_is_by_analogy": true}, {"formula": "NaF", "space_group": "Fm-3m", "share_of_atoms": 0.2, "formation_energy_eV_per_atom": -2.951, "structure_is_from": "the Materials Project"}], "energy_above_that_mixture_meV_per_atom": -33}, "structure": {"cell": {"a": 8.962}, "sites": [["Fr", "8c", 0.25, 0.25, 0.25], ["Na", "4a", 0, 0, 0], ["Sc", "4b", 0.5, 0.5, 0.5], ["F", "24e", 0.2725, 0, 0]], "relaxed_in": "r²SCAN", "before_relaxation": {"source": "a guess, made by putting other elements into another crystal's structure, with its cell estimated from like compounds, by learned potentials and a fit to DFT's volumes", "space_group": "Fm-3m", "cell": {"a": 8.939}, "sites": [["Fr", "8c", 0.25, 0.25, 0.25], ["Na", "4a", 0, 0, 0], ["Sc", "4b", 0.5, 0.5, 0.5], ["F", "24e", 0.2695, 0, 0]]}}, "notes_on_the_results": {"notes": ["Through its 6 F, Na shares corners with 6 Sc. Through its 6 F, Sc shares corners with 6 Na. That count leaves out Fr.", "The formation energy is relative to bcc Fr (a calculated form, as the solid has never been made), bcc Na, hcp Sc (ferromagnetic in r²SCAN, unlike the real metal; the moments lower that metal by about 40 meV per Sc atom) and F₂ molecules.", "The relaxed crystal is itself among the listed phases, one built by analogy with a form of Cs₂NaScF₆.", "No moments survive from a start with parallel spins.", "The band gap is indirect, from a point near k = (0.33, 0.33, 0) to Γ. The least direct gap lies at a point near k = (0.21, 0.21, 0). Here k is in the reciprocal axes of the conventional cell."]}, "run_times": {"relaxation_and_ground_state": ["The learned potential PET-MAD, first guess at the structure, which DFT may not use (10 atoms): 16 s on 4 vCPUs (AMD EPYC).", "r²SCAN single point, 3 runs (10 atoms): from 6 s (3×3×3 k-mesh) to 12 s (6×6×6 k-mesh) on 4 vCPUs, summing to 28 s.", "r²SCAN relaxation (10 atoms, 4×4×4 k-mesh, 6 steps): 30 s on 4 vCPUs (Intel Xeon).", "r²SCAN single point with band energies, 2 runs (10 atoms, 4×4×4 k-mesh): 8 s (bands at 33 k-points) and 12 s (bands at 10 k-points) on 4 vCPUs.", "r²SCAN+SOC single point with band energies (10 atoms, 3×3×3 k-mesh, bands at 11 k-points): 27 s on 4 vCPUs (AMD EPYC).", "r²SCAN+SOC single point with band energies (10 atoms, 3×3×3 k-mesh, with a search for the band edges over many further k-points): 15 s on 16 vCPUs (AMD EPYC).", "Together these used 12 vCPU-minutes."]}}